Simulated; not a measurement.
{"formula": "K2Cd2OSe2", "space_group": "C2/m", "property": "spin–orbit splittings at the band edges", "method": {"name": "r²SCAN with spin–orbit coupling", "program": "dft", "known_error": "In our tests on 11 semiconductors with no atom heavier than tellurium, r²SCAN's split-off energies were typically 5% under the measured ones (in Carrier and Wei, arXiv:cond-mat/0403409), while its gaps are usually too narrow, and its spin splittings have had only one test against measurement (Sakano et al., arXiv:1205.3005)."}, "notes": ["The bands, and so the gap, were made self-consistent with spin–orbit coupling, with no atom moved.", "The crystal has an inversion, which with time reversal keeps every level twofold, so no band's spins are split.", "The remaining notes are on the crystal's structure and ground state.", "The gap of an oxide of Zn, Cd, In or tetravalent Sn in r²SCAN+rVV10 is often half the real one."], "structure": {"cell": {"a": 12.979, "b": 4.194, "c": 7.393, "beta": 120.93}, "sites": [["K", "4i", 0.4538, 0, 0.7124], ["Cd", "4i", 0.1815, 0, 0.0835], ["O", "2a", 0, 0, 0], ["Se", "4i", 0.1833, 0, 0.709]], "relaxed_in": "r²SCAN+rVV10", "starting_structure": "a calculated one from the Alexandria database"}, "values": {"r²SCAN_gap_without_the_coupling_eV": 1.9, "r²SCAN_gap_with_the_coupling_eV": 1.85, "valence_top_at": "Γ", "conduction_bottom_at": "Γ", "valence_split_off_energy_eV": 0.23, "valence_spin_splitting_meV": 0, "valence_spin_splitting_coefficient_α_eV_Å": 0, "conduction_spin_splitting_meV": 0, "conduction_spin_splitting_coefficient_α_eV_Å": 0}, "ground_state": {"method": "r²SCAN+rVV10", "program": "dft", "energy_above_hull_meV_per_atom": 31, "magnetic_order": "none"}, "notes_on_the_results": {"notes": ["Without the coupling, the valence edge at Γ has three levels within 163 meV. With it, the second pair of levels there lies 104 meV lower than the first, and the third 310 meV lower. That fits one threefold level which the crystal field has split, with a split-off energy of 232 meV, though the levels' orbitals weren't examined.", "Without the coupling, the conduction edge isn't a threefold level that lies clear of the other bands, so it gets no split-off energy."]}, "run_times": {"this_property": ["r²SCAN single point, 2 runs (7 atoms): 7 s (54 k-points) and 27 s (225 k-points) on 4 vCPUs (Intel Xeon).", "r²SCAN single point with band energies, 2 runs (7 atoms, 54 k-points): 7 s (bands at 6 k-points) and 14 s (bands at 116 k-points) on 4 vCPUs (Intel Xeon).", "r²SCAN+SOC single point with band energies (7 atoms, 54 k-points, with a search for the band edges over many further k-points): 11 s on 16 vCPUs (Intel Xeon).", "Together these used 6.6 vCPU-minutes."]}}